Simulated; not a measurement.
{"formula": "SrCu2O4", "space_group": "I4_1/a", "property": "point defect", "of": {"defect": "F on O's site"}, "method": {"name": "r²SCAN supercell at one k-point, searched from several starting structures in PBEsol, corrected for its size, and set against HSE06's band edges", "program": "VASP 6.6.1, with our DFT code for the band edges and the permittivity, and pydefect 0.10.1 for the correction"}, "notes": ["Charges from +1 to −1 were calculated, in a supercell of 70 atoms whose images lie 9.5 Å apart. There, at one mean-value k-point, away from Γ, VASP relaxed nine defect structures with PBEsol, and then, with r²SCAN, the best at each charge that the defect held. A relaxation stops, often at its first step in the second functional, once it is predicted to gain under 4 meV more in the first or 8 meV in the second, and that gain is counted. One that runs out of steps may have up to 50 meV left. The size correction (after Kumagai and Oba) uses a static permittivity of 9.6 to 14.7 by axis.", "The remaining notes are on the crystal's structure and ground state.", "In our tests on oxides and fluorides of Cu or Ag that is beyond divalent, the gap in r²SCAN was typically 45 to 65% narrower than HSE06's, which may itself be too wide."], "caution": "Some of these results are doubtful; see the notes after them.", "values": {"host_band_gap_eV": 2.31, "stable_charges": [1, 0], "transition_levels": [{"charges": "+1/0", "above_valence_band_eV": 1.55, "below_conduction_band_eV": 0.76}], "formation_energy_with_fermi_level_at_valence_band_top_eV": {"+1": -0.38, "0": 1.17, "-1": 4.02}, "formation_energy_with_fermi_level_in_mid_gap_eV": 0.78, "growth_for_these_energies": {"chemical_potentials_from_elements_at_0_K_eV": {"F": -3.73, "O": -0.97}, "in_equilibrium_with": ["solid CuO from the Materials Project", "solid SrF₂ from the Materials Project", "solid SrCuO₂ from the Materials Project"]}, "unpaired_electrons": {"+1": 0, "0": 1}, "capture_of_a_carrier": {"charge_before": 0, "captures": "hole", "zero_phonon_line_eV": 1.55, "relaxation_energy_eV": 0.13, "mean_phonon_energy_meV": null, "huang_rhys_factor": null, "classical_barrier_to_nonradiative_capture_eV": null, "emission_peak_if_radiative_eV": 1.42, "emission_width_at_300_K_eV": 0.2}}, "structure": {"origin_choice": 2, "cell": {"a": 5.954, "c": 9.464}, "sites": [["Sr", "4a", 0, 0.25, 0.125], ["Cu", "8d", 0, 0, 0.5], ["O", "16f", 0.1426, 0.0103, 0.3283]], "relaxed_in": "r²SCAN", "starting_structure": "a calculated one, made by putting other elements into a structure from the Materials Project or the Crystallography Open Database and relaxing it with the learned potential PET-OMat"}, "ground_state": {"method": "r²SCAN", "program": "our DFT code", "energy_above_hull_meV_per_atom": 0, "magnetic_order": "none"}, "notes_on_the_results": {"notes": ["Aligned by the mean electrostatic potential, HSE06's valence-band top lies 1.01 eV below r²SCAN's, and its conduction-band bottom 0.33 eV above r²SCAN's, whose gap is 0.97 eV with the supercell's settings. Unless it is said below, a deep level stays put while those edges move, so its depth changes by that edge's shift.", "At a charge of +1, it has 2 Cu at 1.93 Å and 2 Sr at 2.57 to 2.65 Å, where O had 2 Cu at 1.83 Å and 2 Sr at 2.54 to 2.60 Å. At a charge of 0, with one unpaired electron and 52% of the atoms' spin on two Cu, it has 2 Cu at 1.95 Å and 2 Sr at 2.54 to 2.62 Å, where O had 2 Cu at 1.83 Å and 2 Sr at 2.54 to 2.60 Å.", "By these energies the crystal can't form from O₂ at 1000 K and 1 bar (−1.10 eV for O), so the growth that needs the least of that gas is taken, whether or not it is the best.", "At a charge of 0 the defect can capture a hole from the valence-band top, which frees 1.55 eV. The atoms then move, by 0.8 amu^½ Å in mass-weighted distance, and give 0.13 eV to phonons, so the emission peaks at 1.42 eV. Of that relaxation, 0.06 eV is the correction for the cell's size, mostly for the ions' polarisation beyond it. The motion and its forces are only those within the cell. They relax too little within the cell for the phonons' energy to be told from noise, but by a classical estimate the band is 0.20 eV wide at half its height at 300 K. As it came, that energy is 57 meV, for a Huang–Rhys factor of 2.3, which is only for information. The two states' parabolas cross 3.8 eV up, which is the classical barrier to capture without light. Any error in HSE06's gap passes into these energies. With so little relaxation the barrier can't be told from noise either. In our tests in GaN, this method's emission peaks were 0.15 to 0.9 eV too low.", "At a charge of −1 the extra electrons spread widely from each of the search's usual starting structures that settled in PBEsol, whose conduction band lies too low. So three distorted starting structures were relaxed again at a k-point where that band lies 0.07 eV higher. None gave a settled structure with those electrons localised in the gap. A DX centre isn't ruled out.", "With the Fermi level less than 0.38 eV above the valence-band top its energy is below zero, so it would form until it had pushed the Fermi level back.", "At a charge of −1, where it isn't stable, the last carriers may be the band's own, which only so small a cell holds near the defect. Only the nearest neighbours are listed, so longer bonds may be left out."], "on_the_method": {"known_error": "Twenty donors' levels were 0.15 eV from measured ones on average, but the seven deeper than 0.1 eV were 0.4 off and the worst 1.4; formation energies were 0.5 eV off for Schottky and Frenkel pairs, nearly all in halides, and a like calculation of neutral oxygen vacancies was 0.8 eV off."}}, "run_times": {"this_property": ["Our DFT code, r²SCAN single point (14 atoms, 4×4×4 k-mesh): 5 s on 4 vCPUs (Intel Xeon 6975P-C).", "Our DFT code, HSE06 single point with band energies (14 atoms, 5×5×5 k-mesh, bands at 1 k-point): 53 s on 16 vCPUs (Intel Xeon).", "Our DFT code, r²SCAN single point with band energies (14 atoms, 5×5×5 k-mesh, bands at 4 k-points): 5 s on 4 vCPUs (AMD EPYC).", "Our DFT code, r²SCAN DFPT Γ-point phonons, permittivity and Born charges with their ground state (14 atoms, 128 k-points, further k-points of its own for the field's response): 48 s on 16 vCPUs (Intel Xeon).", "pydefect, finite-size charge corrections, 17 runs: 1 to 3 s each on 4 vCPUs (AMD EPYC), summing to 38 s.", "Its runs, timed or not, include those on the perfect crystal, and any on an element, but not those behind its hull of competing phases."]}}